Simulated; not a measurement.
{"formula": "Ag3GaAl", "space_group": "Cmcm", "property": "electric field gradients and quadrupole couplings", "method": {"name": "r²SCAN", "program": "dft", "known_error": "In our tests on 74 crystals, 83 quadrupole couplings of various elements lay typically 10% from the measured ones, and within 25% four times in five, though small ones can be far off."}, "notes": ["The gradients are for atoms at rest. Vzz is the tensor's principal value of largest size. A coupling is the size of eQVzz/h, for the isotope's tabulated quadrupole moment Q (Stone, IAEA, INDC(NDS)-0833, 2021). A site's number counts its element's sites in the structure's order."], "caution": "Some of these results are doubtful; see the notes after them.", "structure": {"cell": {"a": 4.347, "b": 13.542, "c": 5.721}, "sites": [["Ag", "4c", 0, 0.2072, 0.25], ["Ag", "8f", 0, 0.3914, -0.0005], ["Ga", "4c", 0, 0.0119, 0.25], ["Al", "4c", 0, 0.8166, 0.25]], "relaxed_in": "r²SCAN", "starting_structure": "a calculated one from the Alexandria database"}, "values": {"sites": {"Ag1": {"Vzz_1e21_V_per_m2": -3.11, "asymmetry": 0.85}, "Ag2": {"Vzz_1e21_V_per_m2": -3.01, "asymmetry": 0.15}, "Ga": {"Vzz_1e21_V_per_m2": -5.17, "asymmetry": 0.56, "isotope": "69Ga", "quadrupole_coupling_size_MHz": 21.4, "highest_NQR_line_MHz": 11.2}, "Al": {"Vzz_1e21_V_per_m2": -1.81, "asymmetry": 0.59, "Vzz_axis": "along a", "isotope": "27Al", "quadrupole_coupling_size_MHz": 6.41, "highest_NQR_line_MHz": 1.82}}}, "ground_state": {"method": "r²SCAN", "program": "dft", "energy_above_hull_meV_per_atom": 81, "magnetic_order": "none"}, "notes_on_the_results": {"notes": ["By Löwdin's projections, Al's p orbital along the axis of Vzz holds 0.96 electrons, and the two across it 0.81 each on average. These counts move charge from anions to cations, so they compare only between sites with like neighbours, and to about 0.03 electron. In our tests an imbalance of under 0.2 electron followed the gradient poorly.", "At Ag1, Ag2 and Ga, a coarser mesh of k-points may change the gradient by up to a quarter, or by 0.04 × 10²¹ V/m² where it is small.", "Where the asymmetry is near 1, Vzz's sign and axis say little."]}, "run_times": {"this_property": ["r²SCAN single point with electric field gradients, 2 runs (10 atoms): 16 s (1,152 k-points) and 30 s (2,240 k-points) on 16 vCPUs (AMD EPYC).", "r²SCAN single point (10 atoms, 540 k-points): 35 s on 4 vCPUs (AMD EPYC).", "Together these used 15 vCPU-minutes."]}}